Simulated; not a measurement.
{"material": "amorphous Si₆₀Ca₄₀ oxide", "nominal_atomic_percent": {"Ca": 15.38, "O": 61.54, "Si": 23.08}, "how_its_cells_were_made": "The learned potential PET-MAD-S 1.6 cooled 6 melts of about 100 atoms (starting temperature 3500 to 4300 K) at 76 to 94 K/ps, with its pressure corrected to DFT's, to 45% of their starting temperature, and then to 300 K in a few ps. VASP, in r²SCAN+rVV10 without spin, then relaxed each glass's atoms and volume at 0 K. Springs kept the hot anions from pairing. So fast a quench leaves more disorder than a real glass has, and the composition may really crystallise or unmix.", "cell": "Number 3 of 6. One cell's values scatter about the glass's.", "atoms_in_the_cell": {"Ca": 15, "O": 61, "Si": 23}, "structure": {"method": "A learned potential's quench, last relaxed in r²SCAN+rVV10 by our DFT code.", "cubic_cell_side_angstrom": 11.156, "positions_angstrom": {"Ca": [[5.13, 1.37, 10.07], [10.26, 4.6, 2.37], [7.22, 4.26, 11.12], [5.42, 2.21, 5.17], [8.59, 4.67, 6.29], [8.67, 1.51, 4.28], [11.12, 1.09, 7.06], [6.3, 6.85, 8.43], [4.18, 10.12, 6.82], [0.84, 8.76, 7.47], [3.79, 6.67, 6.8], [5.15, 10.16, 3.7], [8.16, 10.22, 7.09], [1.35, 2.57, 10.04], [8.73, 1.14, 10.61]], "O": [[2.05, 1.95, 2.47], [2.33, 6.03, 5.02], [9.23, 2.41, 6.59], [11.07, 4.8, 9.08], [2.1, 11.09, 0.82], [7.11, 1.05, 6.04], [9.27, 5.54, 11.13], [10.13, 7.28, 7.07], [4.4, 0.75, 1.94], [5.61, 7.84, 1.44], [1.66, 6.7, 7.91], [10.54, 2.33, 3.15], [9.74, 6.05, 4.69], [6.91, 3.31, 7.33], [1.92, 1.88, 7.81], [6.65, 1.52, 0.63], [3.75, 0.37, 4.92], [1.85, 10.6, 6.52], [8.36, 8.26, 5.35], [11.0, 8.53, 5.16], [5.0, 5.13, 7.78], [4.46, 2.57, 7.62], [2.4, 4.26, 8.45], [8.12, 7.89, 0.51], [1.38, 7.49, 3.1], [6.15, 9.56, 5.8], [0.04, 3.83, 0.35], [4.33, 8.27, 8.28], [1.34, 8.65, 0.82], [6.36, 6.25, 10.62], [8.99, 3.29, 10.05], [1.38, 10.4, 3.96], [10.37, 10.22, 8.0], [4.74, 10.73, 8.9], [8.12, 3.91, 2.11], [6.2, 8.05, 3.79], [5.63, 3.06, 2.61], [3.24, 2.11, 0.02], [1.14, 3.97, 3.93], [0.63, 4.65, 6.54], [6.03, 8.83, 10.26], [7.97, 8.36, 8.23], [9.78, 10.31, 10.72], [10.94, 1.12, 9.46], [3.49, 9.24, 10.69], [8.37, 5.8, 8.27], [1.15, 9.96, 9.69], [3.91, 6.79, 3.07], [6.58, 0.75, 3.29], [6.24, 5.58, 2.82], [3.29, 8.41, 5.03], [10.02, 7.51, 9.72], [10.02, 10.96, 4.92], [1.31, 1.58, 4.97], [7.81, 0.98, 8.53], [5.78, 3.41, 9.71], [6.15, 6.84, 6.12], [2.95, 3.68, 5.9], [10.62, 9.33, 2.72], [7.19, 3.68, 4.59], [10.54, 7.14, 1.33]], "Si": [[6.87, 4.09, 3.08], [2.15, 0.14, 5.1], [5.49, 6.98, 2.79], [5.57, 3.73, 8.19], [1.1, 5.23, 8.06], [2.7, 7.31, 4.03], [10.76, 10.65, 9.54], [4.63, 9.26, 9.53], [2.94, 1.24, 1.31], [2.02, 9.77, 11.05], [6.71, 8.1, 5.37], [2.9, 3.05, 7.44], [0.4, 8.21, 2.01], [9.09, 7.23, 8.36], [9.79, 7.44, 5.45], [0.91, 2.35, 3.56], [7.81, 1.91, 7.23], [10.98, 9.9, 4.21], [1.7, 4.58, 5.31], [10.14, 4.32, 10.39], [6.55, 7.67, 0.12], [9.49, 7.16, 0.06], [5.91, 1.52, 2.05]]}}, "density": {"method": "The volume that VASP's r²SCAN+rVV10 gave after the learned potential's quench.", "known_error": "It was 4% from the measured density (root mean square) in 45 oxide glasses and dense films.", "g_per_cm3": 2.66}, "thermal_conductivity": {"method": "Calculated by the harmonic theory of Allen and Feldman, in r²SCAN+rVV10 without spin, by our plane-wave PAW DFT code. That relaxed the cell's atoms again at its volume, to 0.003 eV/Å, and found its force constants by perturbation theory, at 500 eV and Γ. They were interpolated to 4×4×4 wavevectors, with the long-ranged forces of the Born charges. A mode's diffusivity sums its couplings to the others by the heat flux, and we gave that sum's delta function a Gaussian's standard deviation of 1.3 meV, which is four spacings of the lower half of the modes. The modes have Bose–Einstein statistics, and the structure is frozen at every temperature. Anharmonicity, the long free paths of sound waves, any electrons' heat and a film's interfaces are left out.", "known_error": "It usually reads low, and it failed its check on films. For about 55 bulk oxide glasses at room temperature, it gave a median 0.8 of the measured value, and 0.65 to 1.1 for eight in ten. About a quarter of those were measured as diffusivities, which we multiplied by our own heat capacities. For 19 oxide and nitride films the median was 0.8 too, but that range was 0.5 to 1.6, and it predicted the changes between one laboratory's films no better than assuming none. In–Zn and In–Ga–Zn oxides read 0.45 to 0.75, and no oxide of Hf or Zr could be checked. Other temperatures are nearly unchecked, and the cold values can be much lower still, as Si₃N₄'s was at 100 K.", "at_300_k_w_per_m_k": 0.854, "along_x_y_and_z_at_300_k_w_per_m_k": [0.85, 0.781, 0.932], "by_temperature_w_per_m_k": {"100 K": 0.466, "150 K": 0.626, "200 K": 0.731, "250 K": 0.802, "300 K": 0.854, "400 K": 0.923, "500 K": 0.966, "600 K": 0.993}}, "dielectric_response": {"method": "Perturbation theory in r²SCAN+rVV10 by our DFT code, on a shifted 2×2×2 mesh, with the ions' part from the harmonic modes at Γ. One soft mode can dominate that part in a cell.", "known_error": "These weren't themselves checked against measurements. In 356 oxide cells both constants were a median 2% above those of a method in VASP, whose static constant erred by about 25% against measured oxides. That one was 1.6 to 1.8 times too high for five of nine films with much La or Zr, and only 0.4 to 0.6 of the four highest measured constants, those of Nb₂O₅, SrTa₂O₆, LaLuO₃ and a bismuth borate.", "electronic_dielectric_constant": 2.54, "static_dielectric_constant": 7.84, "mean_born_charges_e": {"Ca": 2.32, "O": -1.74, "Si": 3.11}}, "run_times": ["r²SCAN+rVV10 relaxation, perturbation theory with a field and Allen–Feldman sums in our DFT code (99 atoms): 387 s on 16 vCPUs (AMD EPYC)."]}